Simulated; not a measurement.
{"formula": "RuO2", "space_group": "Pa-3", "property": "the elastic constants, and the bulk, shear and Young's moduli", "method": {"name": "small strains, starting from the crystal as relaxed in optB88-vdW", "program": "VASP 6.6.1", "run_in": "optB88-vdW", "as_run": ["VASP strained the relaxed crystal, in optB88-vdW."], "in_general": "The cell is strained slightly along each independent direction, its atoms are relaxed, and the elastic constants are read from the stresses, in the ground state's own method and magnetic order. The moduli are Hill's means for a dense polycrystal at 0 K. They say how a perfect crystal gives at first, and nothing of when it yields or breaks. Our DFT code, VASP or ABINIT gives the forces and stresses, and our own scripts fit the constants to them. Outside our DFT code they also relax the atoms, and they correct VASP's stress for its cutoff."}, "notes": ["VASP strained the relaxed crystal, in optB88-vdW."], "values": {"bulk_modulus_in_GPa": 287, "shear_modulus_in_GPa": 151, "Young's_modulus_in_GPa": 386}, "structure": {"cell": {"a": 4.872}, "sites": [["Ru", "4a", 0, 0, 0], ["O", "8c", 0.3514, 0.3514, 0.3514]], "relaxed_in": "optB88-vdW", "starting_structure": "a calculated one from the Materials Project"}, "notes_on_the_results": {"notes": ["Elastic constants in GPa (atoms relaxed under strains of about 2%): C₁₁ = 469, C₁₂ = 197, C₄₄ = 162.", "A polycrystal, by Hill's mean: bulk modulus 287 GPa, shear modulus 151 GPa, Young's modulus 386 GPa, Poisson's ratio 0.28."]}, "run_times": {"this_calculation": ["The learned potential PET-OMat, finite-difference Hessian to precondition DFT's relaxation, 2 runs (12 atoms): 10 to 11 s each on 4 vCPUs (Intel Xeon).", "VASP, optB88-vdW relaxation in a fixed cell for the elastic constants, 2 runs (12 atoms, 12×12×12 k-mesh, 3 steps): 21 to 23 min each on 16 vCPUs (AMD EPYC).", "Together these used 12 vCPU-hours."]}}